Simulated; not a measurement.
{"formula": "MnGa2Br8", "space_group": "C2/m", "property": "orbital make-up of the electronic states", "method": {"name": "r²SCAN+U+rVV10 (U = 1.7 eV on Mn), with Löwdin's projections of the states", "program": "our DFT code", "known_error": "In our tests on eleven compounds of Cr to Ni, VASP's U, which acts on other orbitals than our DFT code's, gave the d states 1 to 9 points more of the valence edge, in one made the lowest empty state another band's, and moved the d states' centre up by up to 0.4 eV and the anion's p down by up to 0.6 in the five where those were compared, while another choice of orbitals often changes a share by 10 to 60% of itself."}, "notes": ["Our DFT code projects the states on free atoms' orbitals, made orthogonal by Löwdin's method, and our own script averages over energy, so counts and shares are approximate.", "A shell's centre is the mean energy of the middle 80% of its filled states, over all its element's atoms, and its marks are the means around their 10% and 90% points. Its count includes its share of the bonds, so a formally empty shell has one too.", "Energies are from the valence-band top, and states are counted down to −12 eV, or −17 for Ga 4s, Ga 4p and Br 4p. A shell may have gaps between its marks, so its centre is a mean and needn't be a level. Weight in a distant band can pull a mark far out, and the centre too.", "The U lowers the filled states of the shell that it acts on and raises the empty ones, so these figures depend on its size.", "The shares of the highest filled and the lowest empty state are means over any states that are degenerate with them. Those within 0.3 eV can differ, since a flatter band nearby can outweigh that state.", "The rest of the states lies in shells that aren't named, such as most elements' outer s, or in no orbital, as between the atoms. Most metals' empty p shells aren't projected on, so their neighbours' counts and shares take in part of that weight.", "These states are calculated without spin–orbit coupling, which would split Br 4p.", "The remaining notes are on the crystal's structure and ground state.", "In our tests on five chlorides and bromides, the gap in r²SCAN with a U was up to 1.5 eV too narrow.", "r²SCAN+U+rVV10 can choose the wrong magnetic order, or give one to a crystal that really has none."], "caution": "The crystal's structure or ground state is in some doubt; see the notes after the results.", "structure": {"cell": {"a": 13.345, "b": 8.035, "c": 6.313, "beta": 92.99}, "sites": [["Mn", "2a", 0, 0, 0], ["Ga", "4i", 0.1782, 0, 0.6226], ["Br", "4i", 0.1747, 0, 0.2501], ["Br", "4i", 0.3428, 0, 0.7418], ["Br", "8j", 0.086, 0.2267, 0.7558]], "relaxed_in": "r²SCAN+U+rVV10 (U = 1.7 eV on Mn)", "starting_structure": "a calculated one from the Open Quantum Materials Database"}, "values": {"filled_shells": {"Mn 3d": {"electrons_per_atom": 5.2, "centre_eV": -3.16, "lower_mark_eV": -3.9, "upper_mark_eV": -1.1}, "Ga 4s": {"electrons_per_atom": 1.0, "centre_eV": -7.31, "lower_mark_eV": -14.7, "upper_mark_eV": -5.3}, "Ga 4p": {"electrons_per_atom": 1.6, "centre_eV": null, "lower_mark_eV": null, "upper_mark_eV": -2.0}, "Br 4p": {"electrons_per_atom": 5.3, "centre_eV": -1.7, "lower_mark_eV": -4.0, "upper_mark_eV": -0.4}}, "shares_within_0.3_eV_of_the_valence_band_top_percent": {"Br 4p": 87, "Mn 3d": 12, "the rest": 1}, "shares_within_0.3_eV_of_the_conduction_band_bottom_percent": {"Ga 4s": 42, "Br 4p": 36, "Mn 3d": 9, "Ga 4p": 1, "the rest": 12}, "shares_of_the_highest_filled_state_percent": {"Br 4p": 81, "Mn 3d": 18, "the rest": 1}, "shares_of_the_lowest_empty_state_percent": {"Ga 4s": 43, "Br 4p": 35, "Mn 3d": 6, "the rest": 16}}, "ground_state": {"method": "r²SCAN+U+rVV10", "program": "our DFT code", "energy_above_hull_meV_per_atom": 0, "magnetic_order": "antiferromagnetic"}, "notes_on_the_results": {"notes": ["Part of Ga 4p lies far down, among the s bands, which pull its lower mark down to −14.5 eV, and can pull its centre too, which comes out at −6.38 eV, so neither is given as a value.", "The remaining notes are on the crystal's structure and ground state.", "The crystal's relaxation moved far from the starting structure."]}, "run_times": {"this_property": ["Our DFT code, r²SCAN+U+rVV10 single point with density of states (22 atoms, 4×4×4 k-mesh, 8×8×8 k-mesh for the density of states, spin-polarised): 7.4 min on 16 vCPUs (Intel Xeon)."]}}